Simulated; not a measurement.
{"formula": "Ho3Cu4Sn4", "space_group": "C2/m", "property": "Mössbauer parameters", "of": {"nucleus": "119Sn"}, "method": {"name": "r²SCAN", "program": "our DFT code", "known_error": "In our tests its isomer shifts missed 27 measured ones by 0.12 mm/s on average, and its splittings were typically a quarter off, and too large for tin(II)."}, "notes": ["The parameters are for atoms at rest. Velocities are for the γ ray of 23.87 keV. The splitting has the sign of eQVzz, for the excited level's tabulated quadrupole moment Q of −132 mb (Stone, IAEA, INDC(NDS)-0833, 2021). A site's number counts its element's sites in the structure's order.", "The isomer shift is against CaSnO₃ or SnO₂, from the density at the nucleus by a straight line that is fitted to the measured shifts of 27 sites. How well it ranks similar crystals hasn't been tested. Any hyperfine field from the 4f moments of Ho is left out.", "Spin–orbit coupling is left out, which can move the gradients at and beside Sn. In our tests it moved some heavy elements' by next to nothing, and Bi's in Bi₂Se₃ by over half.", "The remaining notes are on the crystal's structure and ground state.", "Ho is calculated as trivalent, with its 4f electrons held in the core, so their moment and levels are left out. Its PAW file is pslibrary's, regenerated with an added f projector that was set by agreement with VASP.", "r²SCAN puts grey tin, the reference for Sn, about 0.1 eV per atom too far below white tin, the metal (against the real difference in Mehl et al., arXiv:2010.07168). So a metal's formation energy can be about 0.1 eV too high for each Sn atom, as our fit to measured intermetallics also finds, with a wide scatter. That changes its energy above the hull only where elemental Sn is a competing phase.", "The ground state's values with spin–orbit coupling are our DFT code's without it, plus the changes that VASP finds in r²SCAN, since our DFT code can't add it with our PAW files that hold 4f electrons in the core."], "structure": {"cell": {"a": 16.072, "b": 4.417, "c": 6.916, "beta": 114.97}, "sites": [["Ho", "2a", 0, 0, 0], ["Ho", "4i", 0.131, 0, 0.644], ["Cu", "4i", 0.318, 0, 0.6246], ["Cu", "4i", 0.3399, 0, 0.0196], ["Sn", "4i", 0.217, 0, 0.2015], ["Sn", "4i", 0.4913, 0, 0.6942]], "relaxed_in": "r²SCAN", "starting_structure": "a calculated one from the Materials Project"}, "values": {"sites": {"Sn1": {"isomer_shift_mm_per_s": 1.58, "quadrupole_splitting_mm_per_s": -0.98, "Vzz_1e21_V_per_m2": 11.3, "asymmetry": 0.55, "Vzz_axis": "at 67° to its shortest bond (to Cu)"}, "Sn2": {"isomer_shift_mm_per_s": 1.76, "quadrupole_splitting_mm_per_s": -0.96, "Vzz_1e21_V_per_m2": 11.3, "asymmetry": 0.4, "Vzz_axis": "towards a neighbouring Sn"}}, "mean_isomer_shift_mm_per_s": 1.67}, "ground_state": {"method": "r²SCAN", "program": "our DFT code", "energy_above_hull_meV_per_atom": 9, "magnetic_order_without_4f_moments": "none"}, "notes_on_the_results": {"notes": ["By Löwdin's projections, Sn1's valence shell holds 1.40 s and 3.44 p electrons, of which the p orbital along the axis of Vzz holds 1.08 electrons, and the two across it 1.18 each on average; Sn2's valence shell holds 1.34 s and 3.21 p electrons, of which the p orbital along the axis of Vzz holds 0.93 electrons, and the two across it 1.14 each on average. These counts move charge from anions to cations, so they compare only between sites with like neighbours, and to about 0.03 electron. In our tests such counts followed large changes of a gradient, but not always those of about 10%. In a few test crystals an s electron was worth about +3.6 mm/s of shift, and a p electron −0.4."]}, "run_times": {"this_property": ["Our DFT code, r²SCAN single point with electric field gradients, 2 runs (11 atoms): 21 s (432 k-points) and 34 s (972 k-points) on 16 vCPUs (AMD EPYC).", "Our DFT code, r²SCAN single point (11 atoms, 432 k-points): 26 s on 16 vCPUs (AMD EPYC).", "Together these used 22 vCPU-minutes."]}}